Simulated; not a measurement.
{"formula": "C16H10Br2F4N2", "space_group": "P-1", "property": "spin–orbit splittings at the band edges", "method": {"name": "r²SCAN with spin–orbit coupling", "program": "dft", "known_error": "In our tests on 11 semiconductors with no atom heavier than tellurium, r²SCAN's split-off energies were typically 5% under the measured ones (in Carrier and Wei, arXiv:cond-mat/0403409), while its gaps are usually too narrow, and its spin splittings have had only one test against measurement (Sakano et al., arXiv:1205.3005)."}, "notes": ["The bands, and so the gap, were made self-consistent with spin–orbit coupling, with no atom moved.", "The crystal has an inversion, which with time reversal keeps every level twofold, so no band's spins are split.", "Coordinates of k are in the reciprocal axes of the conventional cell.", "The remaining notes are on the crystal's structure and ground state.", "In a crystal of molecules, the gap in r²SCAN+rVV10 was typically 35 to 45% narrower than by G₀W₀ in our tests."], "values": {"r²SCAN_gap_without_the_coupling_eV": 3.01, "r²SCAN_gap_with_the_coupling_eV": 2.96, "valence_top_at": "near k = (0, 0.08, −0.5)", "conduction_bottom_at": "zone-boundary point k = (−0.5, 0.5, 0.5)", "valence_spin_splitting_meV": 0, "valence_spin_splitting_coefficient_α_eV_Å": 0, "conduction_spin_splitting_meV": 0, "conduction_spin_splitting_coefficient_α_eV_Å": 0}, "structure": {"cell": {"a": 6.856, "b": 10.642, "c": 11.742, "alpha": 104.42, "beta": 103.59, "gamma": 101.66}, "sites": [["C", "2i", 0.098, 0.133, 0.329], ["C", "2i", 0.1141, 0.0678, 0.2147], ["C", "2i", 0.1512, 0.0815, 0.4263], ["C", "2i", 0.185, 0.9529, 0.1982], ["C", "2i", 0.2249, 0.9677, 0.4103], ["C", "2i", 0.2437, 0.9029, 0.2962], ["C", "2i", 0.2964, 0.4935, 0.6808], ["C", "2i", 0.3071, 0.5852, 0.6151], ["C", "2i", 0.3264, 0.7804, 0.2825], ["C", "2i", 0.329, 0.6913, 0.0693], ["C", "2i", 0.3414, 0.5363, 0.8075], ["C", "2i", 0.3624, 0.7216, 0.6799], ["C", "2i", 0.3602, 0.1871, 0.9216], ["C", "2i", 0.4001, 0.6727, 0.8719], ["C", "2i", 0.378, 0.1577, 0.8062], ["C", "2i", 0.4068, 0.7649, 0.8068], ["H", "2i", 0.0479, 0.2245, 0.342], ["H", "2i", 0.0746, 0.1096, 0.1397], ["H", "2i", 0.1367, 0.1308, 0.5151], ["H", "2i", 0.1974, 0.9038, 0.1083], ["H", "2i", 0.1718, 0.6247, 0.0327], ["H", "2i", 0.2028, 0.6863, 0.257], ["H", "2i", 0.2343, 0.155, 0.957], ["H", "2i", 0.2697, 0.9292, 0.4869], ["H", "2i", 0.2709, 0.089, 0.7202], ["H", "2i", 0.4392, 0.788, 0.3686], ["N", "2i", 0.4282, 0.7652, 0.1858], ["N", "2i", 0.4544, 0.7198, 1.0017], ["Br", "2i", 0.1359, 0.4033, 0.148], ["Br", "2i", 0.2422, 0.5247, 0.4419], ["F", "2i", 0.2431, 0.361, 0.6226], ["F", "2i", 0.33, 0.4462, 0.8681], ["F", "2i", 0.369, 0.8139, 0.6208], ["F", "2i", 0.4519, 0.8963, 0.8671]], "relaxed_in": "r²SCAN+rVV10", "starting_structure": "a measured one from the Crystallography Open Database"}, "ground_state": {"method": "r²SCAN+rVV10", "program": "dft", "energy_above_hull_meV_per_atom": 338, "magnetic_order": "none"}, "notes_on_the_results": {"notes": ["Without the coupling, neither edge is a threefold level that lies clear of the other bands, so no split-off energy is given."]}, "run_times": {"this_property": ["r²SCAN single point, 2 runs (68 atoms): 18 s (12 k-points) and 41 s (60 k-points) on 16 vCPUs (Intel Xeon).", "r²SCAN single point with band energies, 3 runs (68 atoms, 12 k-points): from 40 s (bands at 15 k-points) to 77 s (bands at 84 k-points) on 16 vCPUs, summing to 2.9 min.", "r²SCAN+SOC single point with band energies (68 atoms, 12 k-points, with a search for the band edges over many further k-points): 48 s on 16 vCPUs (Intel Xeon).", "Together these used 74 vCPU-minutes."]}}